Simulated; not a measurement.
{"title": "Oxidant's insertion, on α-cristobalite SiO₂(101) with 4.9 single silanols per nm²: first YCp₃ binds at O–H and loses Cp as CpH; and in this step O₃ adds across a C–C bond of the grafted group's Cp", "sort": "oxidant's insertion", "process": "Steps of this sort occur in a co-reactant's half-cycle of atomic layer deposition. These molecules and this surface are one of many combinations that were calculated for comparison, and need not be a working process.", "equation": "O–Y(C₅H₅)₂* + O₃ → O–Y(C₅H₅)(C₅H₅O₃)*", "notation": "A star marks what is bound to the surface. The atoms before a grafted atom count the surface's hydrogens that its ligands have taken, and it may be bonded to more. Cp is cyclopentadienyl.", "surface": "α-cristobalite SiO₂(101) with 4.9 single silanols per nm², carrying the product of O–H* + YCp₃ → O–Y(C₅H₅)₂* + CpH. Its Y atom is bonded to one O and one OH of the face's own", "molecules": ["YCp₃, tris(cyclopentadienyl)yttrium", "O₃, ozone"], "series": [{"series": "on α-cristobalite SiO₂(101) with 4.9 single silanols per nm²: first M(C₅H₅)₃ binds at O–H and loses Cp as CpH; and in this step O₃ adds across a C–C bond of the grafted group's Cp", "what_changes": "the central atom M", "here": "Y"}, {"series": "on α-cristobalite SiO₂(101) with 4.9 single silanols per nm²: first YL₃ binds at O–H and loses L as HL; and in this step O₃ adds across a C–C bond of the grafted group's L", "what_changes": "the ligand L", "here": "Cp"}], "method": {"slab": "The slab was cut from the bulk crystal, with two sheets of tetrahedra. Its lowest layers are held at the bulk's places, and their cut bonds are capped with H. Its top was annealed with the learned potential PET-MAD-S 1.6, and r²SCAN+rVV10 then chose among several forms. The cell has r²SCAN+rVV10's own lattice constants. For this record DFT relaxed all but the 40 held atoms of the slab's 132 (YSi₃₂C₁₀H₂₅O₆₄), in a periodic cell of 12.86 by 12.86 Å at 99° (1.63 nm²) that is 25 Å high.", "dft": "Plane-wave PAW DFT in our DFT code, with a cutoff of 540 eV (around which the plane waves fade out), the Γ point alone, Gaussian smearing of 0.01 eV and a dipole correction. Each gas is one molecule in a box, at the same cutoff. Structures were converged on r²SCAN+rVV10's own forces, to 0.03 eV/Å unless a doubt says otherwise, by our optimiser, in which a learned potential only chooses the next point. Each energy is then a single point with a search for lower electronic states, magnetic ones included. The values in HSE06-D3(BJ), rev-vdW-DF2 and RPBE are such single points on r²SCAN+rVV10's structures, and not those methods' own minima or saddles. RPBE has no dispersion term, so can put a state that dispersion binds, as it does a large adsorbed molecule, far too high.", "search": "Paths were searched with the potential PET-MAD (PET-MAD-S 1.6, learned from r²SCAN without spin), with D3(BJ) added. From 5 choices of reacting atoms it relaxed 228 poses with the bonds half made, tried to climb from 13 of them to saddles, and drove the bonds from 20 other starts, and found 18 paths, repeats included. A second learned potential made 133 further searches for saddles and relaxed 200 poses of the adsorbed gas. 9 of the lowest paths were then tried in DFT. The record gives one that runs downhill from the gas if there is one, and otherwise the lowest, preferring those without side reactions. Each saddle has a negative curvature in DFT, and was followed down on both sides. A lower path, or another reaction altogether, may exist. Any barrier between the gas and the path's start wasn't searched for in DFT.", "zero_point_terms": "They are harmonic, from the vibrations of 12 atoms at and around the reacting bonds, with all the others held. Each is for r²SCAN+rVV10's own states, and needn't suit a method whose value is between others."}, "known_errors": ["This sort of step hasn't been checked against measurements. Where 17 of our saddles' energies from the gas were set against experiments, mostly for small molecules on silicon and metals, r²SCAN+rVV10 was off by 0.38 eV on average (70% of their mean size), and too low in 16. On the same structures the error was 0.30 eV (55%) in rev-vdW-DF2, 0.28 eV (51%) in RPBE.", "In 97 random steps of this kind, searched with one potential, a second search with twice the tries found a path more than 0.1 eV lower, or one with no barrier, in 16, where barriers averaged 0.9 eV. Three slower ones hadn't ended, and neither search can find a mechanism that wasn't among its routes.", "On our structures, mostly of non-metals, VASP's single points repeated 133 of r²SCAN+rVV10's barriers to 0.008 eV on average (1% of their mean size), and 159 reaction energies to 0.012 eV (1%). A finer k-mesh moved such values by under 0.01 eV on average (under 1%), and by 0.17 eV at most.", "Energies are electronic ones, extrapolated to no smearing, with no zero-point, thermal or entropy terms and no spin–orbit coupling. They hold for this slab and coverage, and the slab's size wasn't varied for this case."], "doubts": ["Ozone is partly a diradical, which one determinant describes poorly, so its barriers are less sure than the others'."], "reacting_bonds": {"site_and_mechanism": "across two of the ring's carbons", "bonds_to_form": ["C114–O133", "C115–O135"], "bonds_free_to_break_or_stay": ["Y112–C114", "Y112–C115"]}, "outcome": "One saddle was found on the path.", "values": [{"quantity": "barrier", "definition": "The energy of the saddle less that of the path's start.", "eV": {"r²SCAN+rVV10": 0.16, "HSE06-D3(BJ)": 0.21, "rev-vdW-DF2": 0.17, "RPBE": 0.33}, "agreement": "The slab's 3 methods with dispersion span 0.05 eV, or 31% of r²SCAN+rVV10's value.", "zero_point_term_to_add_eV": {"r²SCAN+rVV10": 0.0}}, {"quantity": "saddle's energy from the gas", "definition": "The energy of the saddle less that of the reactants apart. It's negative where the saddle lies below the gas's level.", "eV": {"r²SCAN+rVV10": -0.46, "HSE06-D3(BJ)": -0.07, "rev-vdW-DF2": -0.43, "RPBE": 0.12}, "agreement": "The slab's 3 methods with dispersion agree on the sign, and span 0.39 eV, or 85% of r²SCAN+rVV10's value. RPBE, without dispersion, has the opposite sign to r²SCAN+rVV10.", "zero_point_term_to_add_eV": {"r²SCAN+rVV10": 0.06}}, {"quantity": "reverse barrier", "definition": "The energy of the saddle less that of the path's end.", "eV": {"r²SCAN+rVV10": 0.72, "HSE06-D3(BJ)": 1.1, "rev-vdW-DF2": 0.53, "RPBE": 0.44}, "agreement": "The slab's 3 methods with dispersion span 0.57 eV, or 79% of r²SCAN+rVV10's value.", "zero_point_term_to_add_eV": {"r²SCAN+rVV10": -0.06}}, {"quantity": "adsorption energy", "definition": "The energy of the path's start less that of the reactants apart. It's negative where the gas binds, before it reacts. Only places near the reacting sites were searched.", "eV": {"r²SCAN+rVV10": -0.62, "HSE06-D3(BJ)": -0.29, "rev-vdW-DF2": -0.61, "RPBE": -0.2}, "agreement": "The slab's 3 methods with dispersion agree on the sign, and span 0.33 eV, or 53% of r²SCAN+rVV10's value. RPBE, without dispersion, has the same sign as r²SCAN+rVV10.", "zero_point_term_to_add_eV": {"r²SCAN+rVV10": 0.06}}, {"quantity": "reaction energy", "definition": "The energy of the path's end less that of the reactants apart. It's negative where the step releases energy. The product is the minimum in which this path ends, and may not be the lowest.", "eV": {"r²SCAN+rVV10": -1.17, "HSE06-D3(BJ)": -1.17, "rev-vdW-DF2": -0.96, "RPBE": -0.32}, "agreement": "The slab's 3 methods with dispersion agree on the sign, and span 0.21 eV, or 18% of r²SCAN+rVV10's value. RPBE, without dispersion, has the same sign as r²SCAN+rVV10.", "zero_point_term_to_add_eV": {"r²SCAN+rVV10": 0.12}}], "rate_constants": {"about": "log₁₀ of rates in s⁻¹ over one saddle at one site, by harmonic transition-state theory. Each takes its method's energies, and r²SCAN+rVV10's quantum vibrations of the atoms that the zero-point terms cover, with those under 50 cm⁻¹ raised to that. The spread is that of the methods with dispersion. It isn't the whole error, since tunnelling, other paths, anharmonic motion and the other atoms' entropy are left out. None is given where a barrier is too low for the theory, or from a molecule that the method binds by under 3kT. They haven't been checked against measurements, and aren't rates of growth or etching.", "tables": [{"of": "From the gas over the saddle. It's for a free site and an ideal gas at 1 Torr, and holds while adsorbed molecules mostly desorb again. None is given where they would mostly fill the site.", "rates": [{"celsius": 100, "log10_per_second": {"r²SCAN+rVV10": null, "HSE06-D3(BJ)": 0.9, "rev-vdW-DF2": null, "RPBE": -1.8}}, {"celsius": 200, "log10_per_second": {"r²SCAN+rVV10": null, "HSE06-D3(BJ)": 0.9, "rev-vdW-DF2": 4.7, "RPBE": -1.2}}, {"celsius": 300, "log10_per_second": {"r²SCAN+rVV10": 4.3, "HSE06-D3(BJ)": 0.9, "rev-vdW-DF2": 4.0, "RPBE": -0.8}, "spread_in_decades": 3.4}, {"celsius": 400, "log10_per_second": {"r²SCAN+rVV10": 3.8, "HSE06-D3(BJ)": 1.0, "rev-vdW-DF2": 3.6, "RPBE": -0.5}, "spread_in_decades": 2.8}]}, {"of": "From the path's start over the saddle. The molecule can desorb instead, so this doesn't rank gases by how readily they react.", "rates": [{"celsius": 100, "log10_per_second": {"r²SCAN+rVV10": 9.7, "HSE06-D3(BJ)": 9.1, "rev-vdW-DF2": 9.6, "RPBE": 7.5}, "spread_in_decades": 0.6}, {"celsius": 200, "log10_per_second": {"r²SCAN+rVV10": 10.2, "HSE06-D3(BJ)": 9.6, "rev-vdW-DF2": 10.0, "RPBE": 8.4}, "spread_in_decades": 0.6}, {"celsius": 300, "log10_per_second": {"r²SCAN+rVV10": 10.5, "HSE06-D3(BJ)": 10.0, "rev-vdW-DF2": 10.3, "RPBE": null}, "spread_in_decades": 0.5}, {"celsius": 400, "log10_per_second": {"r²SCAN+rVV10": 10.7, "HSE06-D3(BJ)": 10.3, "rev-vdW-DF2": 10.6, "RPBE": null}, "spread_in_decades": 0.4}]}, {"of": "Backwards from the path's end over the saddle.", "rates": [{"celsius": 100, "log10_per_second": {"r²SCAN+rVV10": 4.1, "HSE06-D3(BJ)": -1.0, "rev-vdW-DF2": 6.6, "RPBE": 7.8}, "spread_in_decades": 7.6}, {"celsius": 200, "log10_per_second": {"r²SCAN+rVV10": 6.1, "HSE06-D3(BJ)": 2.1, "rev-vdW-DF2": 8.1, "RPBE": 9.0}, "spread_in_decades": 6.0}, {"celsius": 300, "log10_per_second": {"r²SCAN+rVV10": 7.4, "HSE06-D3(BJ)": 4.1, "rev-vdW-DF2": 9.1, "RPBE": 9.8}, "spread_in_decades": 5.0}, {"celsius": 400, "log10_per_second": {"r²SCAN+rVV10": 8.4, "HSE06-D3(BJ)": 5.5, "rev-vdW-DF2": 9.8, "RPBE": 10.4}, "spread_in_decades": 4.3}]}]}, "notes": ["A separate search over sites and conformers found no product of this equation alone that lies more than 0.05 eV below this path's.", "In HSE06-D3(BJ) the atoms' moments differ much from r²SCAN+rVV10's in the path's start."], "states": {"about": "All of these are r²SCAN+rVV10's, unless a key names another method. An atom's number is its place in the cell, and a bonded neighbour is any atom within about 1.3 times the sum of the covalent radii, which at a saddle can be a mere contact. Energies count from the surface before the step, with any arriving gas far away. An imaginary wavenumber is from DFT's curvature along a direction that the optimiser's model gave, so its size is a lower limit. Stiff vibrations are the harmonic ones above 1300 cm⁻¹, of the atoms around the reacting bonds alone. Atoms' moments are Hirshfeld's. A slab's gap and edges are those of the whole thin slab at its k-points, surface states and underside included, so they aren't the material's own. Where a molecule has no bound empty level, its LUMO is a state of its box. The dipole is the whole cell's, and is positive where its positive end is on top.", "in_order": [{"state": "the surface before the step", "is": "a minimum", "lengths_Å": {"Y112–C114": 2.66, "Y112–C115": 2.66}, "stiff_vibrations_per_cm": [1345, 1423, 1444, 3199, 3205, 3215, 3270], "bonded_neighbours_Å": {"Y112": "O98 2.20, O104 2.44, 10 C at 2.63 to 2.69", "C114": "H119 1.08, C115 1.41, C113 1.42, Y112 2.66", "C115": "H120 1.08, C114 1.41, C116 1.42, Y112 2.66"}, "bader_charges_e": {"Y112": 2.06, "C114": -0.15, "C115": -0.14}, "gap_eV": {"r²SCAN+rVV10": 4.04, "HSE06-D3(BJ)": 4.67}, "band_edges_from_the_vacuum_eV": {"r²SCAN+rVV10": {"highest_filled": -5.61, "lowest_empty": -1.57}, "HSE06-D3(BJ)": {"highest_filled": -6.02, "lowest_empty": -1.35}}, "dipole_e_Å": -0.05}, {"state": "the arriving gas", "is": "a molecule of O₃", "bonded_neighbours_Å": {"O133": "O134 1.27", "O135": "O134 1.27"}, "bader_charges_e": {"O133": -0.1, "O135": -0.1}, "moments_muB": {"molecule": 0.0, "O133": 0.34, "O135": -0.34}, "homo_lumo_gap_eV": {"r²SCAN+rVV10": 2.37, "HSE06-D3(BJ)": 4.42}}, {"state": "the path's start", "is": "a minimum", "energy_eV": -0.62, "lengths_Å": {"C114–O133": 2.4, "C115–O135": 3.07, "Y112–C114": 2.72, "Y112–C115": 2.69}, "stiff_vibrations_per_cm": [1331, 1419, 1430, 3212, 3218, 3230, 3296], "bonded_neighbours_Å": {"Y112": "O98 2.16, O104 2.43, 10 C at 2.62 to 2.72", "C114": "H119 1.07, C113 1.42, C115 1.42, Y112 2.72", "C115": "H120 1.08, C116 1.40, C114 1.42, Y112 2.69", "O133": "O134 1.27", "O135": "O134 1.31"}, "bader_charges_e": {"Y112": 2.07, "C114": -0.1, "C115": -0.11, "O133": -0.17, "O135": -0.3, "sum over the atoms from the gas": -0.31}, "gap_eV": {"r²SCAN+rVV10": 1.06, "HSE06-D3(BJ)": 1.71}, "dipole_e_Å": 0.13}, {"state": "the saddle", "is": "a saddle", "energy_eV": -0.46, "lengths_Å": {"C114–O133": 1.77, "C115–O135": 2.58, "Y112–C114": 2.86, "Y112–C115": 2.77}, "angles_deg": {"Y112–C114–O133": 169, "Y112–C115–O135": 166}, "imaginary_wavenumber_per_cm": 255, "stiff_vibrations_per_cm": [1383, 1450, 3215, 3223, 3235, 3253], "bonded_neighbours_Å": {"Y112": "O98 2.14, O104 2.42, 10 C at 2.61 to 2.86", "C114": "H119 1.08, C113 1.46, C115 1.47, O133 1.77, Y112 2.86", "C115": "H120 1.08, C116 1.39, C114 1.47, Y112 2.77", "O133": "O134 1.34, C114 1.77", "O135": "O134 1.34"}, "bader_charges_e": {"Y112": 2.07, "C114": 0.1, "C115": -0.07, "O133": -0.27, "O135": -0.41, "sum over the atoms from the gas": -0.63}, "gap_eV": {"r²SCAN+rVV10": 1.65, "HSE06-D3(BJ)": 2.13}, "dipole_e_Å": 0.12}, {"state": "the path's end", "is": "a minimum", "energy_eV": -1.17, "lengths_Å": {"C114–O133": 1.45, "C115–O135": 1.46, "Y112–C114": 3.07, "Y112–C115": 3.13}, "stiff_vibrations_per_cm": [1313, 1328, 1343, 3078, 3132, 3197, 3202], "bonded_neighbours_Å": {"Y112": "O98 2.15, O104 2.45, 8 C at 2.58 to 2.67", "C114": "H119 1.09, O133 1.45, C113 1.51, C115 1.58", "C115": "H120 1.09, O135 1.46, C116 1.50, C114 1.58", "O133": "O134 1.43, C114 1.45", "O135": "O134 1.44, C115 1.46"}, "bader_charges_e": {"Y112": 2.05, "C114": 0.43, "C115": 0.4, "O133": -0.5, "O135": -0.54, "sum over the atoms from the gas": -1.09}, "gap_eV": {"r²SCAN+rVV10": 3.11, "HSE06-D3(BJ)": 3.88}, "dipole_e_Å": -0.01}]}, "structures": {"about": "Positions in Å of the reacting groups and the atoms that hold them, with the vacuum along +z. The slab is periodic in its plane, so two bonded atoms may be printed a cell apart. The minima and saddles are r²SCAN+rVV10's.", "the path's start": "Y112 2.76 11.26 15.52; C113 3.48 8.88 16.49; C114 2.63 8.55 15.39; C115 1.32 8.99 15.71; C116 1.35 9.53 17.01; H119 2.95 8.11 14.47; H120 0.45 8.91 15.07; O133 2.18 6.30 16.11; O134 1.32 6.33 17.03; O135 0.07 6.35 16.65", "the saddle": "Y112 2.78 11.25 15.51; C113 3.45 8.84 16.45; C114 2.51 8.40 15.41; C115 1.21 8.97 15.77; C116 1.33 9.53 17.04; H119 2.82 8.28 14.39; H120 0.33 8.96 15.15; O133 2.38 6.66 15.69; O134 1.54 6.42 16.70; O135 0.27 6.64 16.33", "the path's end": "Y112 2.77 11.37 15.56; C113 3.51 9.04 16.41; C114 2.67 8.31 15.39; C115 1.18 8.67 15.77; C116 1.32 9.60 16.93; H119 2.92 8.46 14.35; H120 0.56 8.99 14.93; O133 2.70 6.87 15.53; O134 1.77 6.64 16.59; O135 0.62 7.37 16.12"}, "run_times": ["search for the lowest product with the learned potential PET-MAD and D3(BJ), 2 runs (135 to 143 atoms): 483 to 583 s each on 16 vCPUs (AMD EPYC, Intel Xeon).", "first guesses at the step's saddles with the learned potential PET-MAD and D3(BJ), 2 runs (135 to 143 atoms): 226 to 777 s each on 16 vCPUs (AMD EPYC, Intel Xeon).", "relaxations with a learned potential, and not DFT, 3 runs (132 to 135 atoms): 43 to 56 s each on one shared H100.", "checks of the proposed structures with the learned potential PET-MAD and D3(BJ), 3 runs (135 to 143 atoms): 45 to 278 s each on 8 vCPUs (AMD EPYC).", "r²SCAN+rVV10 relaxation in our DFT code, with the learned potential PET-MAD choosing the steps, 14 runs (112 to 135 atoms): 32 to 406 s each on 16 vCPUs (AMD EPYC, Intel Xeon).", "r²SCAN+rVV10 single point in our DFT code, with a search for lower electronic states, 17 runs (112 to 135 atoms): 43 to 385 s each on 16 vCPUs (AMD EPYC, AMD EPYC 9755, Intel Xeon, Intel Xeon 6975P-C).", "r²SCAN+rVV10 relaxation of a molecule in our DFT code, with the learned potential PET-MAD choosing the steps (31 atoms): 23 s on 16 vCPUs (AMD EPYC).", "r²SCAN+rVV10 single point of a molecule in our DFT code, with a search for lower electronic states (31 atoms): 37 s on 16 vCPUs (AMD EPYC).", "search for the step's paths with the learned potential PET-MAD and D3(BJ) (135 atoms): 4,788 s on 16 vCPUs (Intel Xeon).", "searches for saddles and their ends with a learned potential, and not DFT, 3 runs (135 atoms): 21 to 132 s each on one shared H100.", "turning groups about their bonds, with no energies: 4 s on 4 vCPUs (Intel Xeon).", "r²SCAN+rVV10 relaxation of a molecule in our DFT code, with the learned potential PET-MAD choosing the steps, 2 runs (3 atoms): 18 to 55 s each on 8 vCPUs (AMD EPYC).", "r²SCAN+rVV10 single point of a molecule in our DFT code, with a search for lower electronic states, 2 runs (3 atoms): 31 to 55 s each on 8 vCPUs (AMD EPYC).", "r²SCAN+rVV10 search for saddles and their ends in our DFT code, with the learned potential PET-MAD choosing the steps (135 atoms): 5,665 s on 16 vCPUs (Intel Xeon).", "rev-vdW-DF2 single point of a molecule in our DFT code, with a search for lower electronic states (3 atoms): 19 s on 8 vCPUs (AMD EPYC).", "RPBE single point of a molecule in our DFT code, with a search for lower electronic states (3 atoms): 10 s on 8 vCPUs (AMD EPYC).", "HSE06-D3(BJ) single point of a molecule in our DFT code, with a search for lower electronic states (3 atoms): 12 s on 8 vCPUs (AMD EPYC).", "rev-vdW-DF2 single point in our DFT code, with a search for lower electronic states (132 atoms): 86 s on 16 vCPUs (Intel Xeon).", "RPBE single point in our DFT code, with a search for lower electronic states (132 atoms): 46 s on 16 vCPUs (AMD EPYC).", "HSE06-D3(BJ) single point in our DFT code, with a search for lower electronic states (132 atoms): 14 s on one H100.", "rev-vdW-DF2 single points on 3 structures in our DFT code, with a search for lower electronic states (135 atoms): 550 s on 16 vCPUs (Intel Xeon).", "RPBE single points on 3 structures in our DFT code, with a search for lower electronic states (135 atoms): 373 s on 16 vCPUs (Intel Xeon).", "HSE06-D3(BJ) single points on 3 structures in our DFT code, with a search for lower electronic states (135 atoms): 63 s on one H100.", "r²SCAN+rVV10 force constants by finite differences in our DFT code, 4 runs (132 to 135 atoms): 624 to 1,229 s each on 16 vCPUs (AMD EPYC, Intel Xeon).", "r²SCAN+rVV10 force constants by finite differences in our DFT code (3 atoms): 103 s on 8 vCPUs (AMD EPYC)."]}